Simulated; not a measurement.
{"formula": "NaTlPuCl6", "space_group": "P-31c", "property": "orbital make-up of the electronic states", "method": {"name": "r²SCAN+U (U = 1 eV on Pu), with Löwdin's projections of the states", "program": "dft", "known_error": "We haven't tested it with a U on an f shell, and without a U another choice of orbitals often changes a share by 10 to 60% of itself, and typically moves a centre by 0.1 eV, or by 0.3 for an early metal's d and 0.7 for a metal's p."}, "notes": ["The DFT code projects the states on free atoms' orbitals, made orthogonal by Löwdin's method, and our own script averages over energy, so counts and shares are approximate.", "A shell's centre is the mean energy of the middle 80% of its filled states, over all its element's atoms, and its marks are the means around their 10% and 90% points. Its count includes its share of the bonds, so a formally empty shell has one too.", "Energies are from the valence-band top, and states are counted down to −12 eV, or −17 for Tl 6s, Tl 6p, Pu 6d and Cl 3p. A shell may have gaps between its marks, so its centre is a mean and needn't be a level. Weight in a distant band can pull a mark far out, and the centre too.", "The U lowers the filled states of the shell that it acts on and raises the empty ones, so these figures depend on its size.", "In reality the 5f states of Pu are much changed by spin–orbit coupling and by correlation, which are left out, so their figures are only a rough guide.", "The shares of the highest filled and the lowest empty state are means over any states that are degenerate with them. Those within 0.3 eV can differ, since a flatter band nearby can outweigh that state.", "The rest of the states lies in shells that aren't named, such as most elements' outer s, or in no orbital, as between the atoms. Most metals' empty p shells aren't projected on, so their neighbours' counts and shares take in part of that weight.", "The d shell of Pu is wide enough to take in part of the neighbours' states, so its weight in the filled states can be too high.", "These states are calculated without spin–orbit coupling, which would split Tl 6p.", "The remaining notes are on the crystal's structure and ground state.", "r²SCAN+U can choose the wrong magnetic order, or give one to a crystal that really has none."], "caution": "The crystal's structure or ground state is in some doubt; see the notes after the results.", "structure": {"cell": {"a": 7.113, "c": 13.34}, "sites": [["Na", "2c", "1/3", "2/3", 0.25], ["Tl", "2b", 0, 0, 0], ["Pu", "2d", "2/3", "1/3", 0.25], ["Cl", "12i", 0.0199, 0.3756, 0.6391]], "relaxed_in": "r²SCAN+U (U = 1 eV on Pu)", "starting_structure": "a calculated one from the Alexandria database"}, "values": {"filled_shells": {"Tl 6s": {"electrons_per_atom": 2.0, "centre_eV": -2.69, "lower_mark_eV": -4.0, "upper_mark_eV": -0.3}, "Tl 6p": {"electrons_per_atom": 0.6, "centre_eV": null, "lower_mark_eV": null, "upper_mark_eV": -1.2}, "Pu 6d": {"electrons_per_atom": 2.2, "centre_eV": null, "lower_mark_eV": null, "upper_mark_eV": -1.8}, "Pu 5f": {"electrons_per_atom": 4.8, "centre_eV": -1.82, "lower_mark_eV": -2.5, "upper_mark_eV": -0.6}, "Cl 3p": {"electrons_per_atom": 5.4, "centre_eV": -1.68, "lower_mark_eV": -2.8, "upper_mark_eV": -0.8}}, "shares_within_0.3_eV_of_the_valence_band_top_percent": {"Cl 3p": 60, "Tl 6s": 24, "Pu 5f": 12, "Pu 6d": 1, "the rest": 2}, "shares_within_0.3_eV_of_the_conduction_band_bottom_percent": {"Pu 5f": 85, "Cl 3p": 13, "the rest": 2}, "shares_of_the_highest_filled_state_percent": {"Cl 3p": 65, "Tl 6s": 29, "Pu 5f": 5, "the rest": 1}, "shares_of_the_lowest_empty_state_percent": {"Pu 5f": 93, "Cl 3p": 5, "Tl 6p": 1, "the rest": 1}, "other_spins_edge_below_the_valence_band_top_eV": 0.02, "other_spins_edge_above_the_conduction_band_bottom_eV": 1.08, "top_and_bottom_have_opposite_spins": true}, "ground_state": {"method": "r²SCAN+U", "program": "dft", "energy_above_hull_meV_per_atom": 8, "magnetic_order": "ferromagnetic", "kind_of_order_is_decided_in_this_method": false}, "notes_on_the_results": {"notes": ["Part of Tl 6p lies far down, among the s bands, which pull its lower mark down to −13.8 eV, and can pull its centre too, which comes out at −4.31 eV, so neither is given as a value.", "Part of Pu 6d lies far down, among the s bands, which pull its lower mark down to −14.0 eV, and can pull its centre too, which comes out at −4.92 eV, so neither is given as a value.", "The remaining notes are on the crystal's structure and ground state.", "The ground state's moments on plutonium are the spins alone, without the orbital moments that spin–orbit coupling brings. The real moments on plutonium, and their order, may be quite different, or they may vanish.", "The magnetic order is undecided, since the lowest states are too close to rank with confidence. The spins lie 7.1 Å or more apart and hardly couple, so they would be paramagnetic at all but the lowest temperatures.", "An order of the f orbitals strains the crystal by up to 1.3% and shifts atoms by up to 0.05 Å, which is averaged out in the structure that is given.", "The electrons with a U may settle in several states, and this is the lowest that a search found in this cell. An order of f orbitals can distort a crystal far more here than it really does."]}, "run_times": {"this_property": ["r²SCAN+U single point with density of states (18 atoms, 48 k-points, 405-point k-mesh for the density of states, spin-polarised): 3.2 min on 16 vCPUs (Intel Xeon)."]}}